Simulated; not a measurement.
{"formula": "Sr2CuUS5", "space_group": "Cmc2_1", "property": "magnetic ordering temperature, exchange couplings and magnons", "method": {"name": "r²SCAN fit to collinear orders' energies, with a classical Monte Carlo", "program": "The DFT code and UppASD 6.0.2", "known_error": "Our tests had too few crystals with such spins to give its error."}, "notes": ["These values belong to the calculated collinear order, which may well not be the real one, and another order would have others.", "The couplings are from the energies of collinear orders, with the relaxed crystal held. 10 runs were made, in cells of up to 36 atoms. The k-meshes have 24 to 81 points.", "The Curie–Weiss temperature is much rougher than an ordering temperature, and can have the wrong sign where couplings compete.", "With the same couplings, quantum spins S would have mean-field and Curie–Weiss temperatures (S + 1)/S times as large as these classical ones.", "The remaining notes are on the crystal's structure and ground state.", "A partly filled 5f shell has several states in r²SCAN, and a calculation can end in one that is up to 0.1 eV per atom above the lowest, with another gap and another ranking of the magnetic orders.", "The ground state's moments on uranium are the spins alone, without the orbital moments that spin–orbit coupling brings. The real moments on uranium, and their order, may be quite different, or they may vanish.", "r²SCAN puts the filled 5f levels of uranium too high and the empty ones too low, so the real gap may be much wider than r²SCAN's.", "The ground state's band edges weren't searched for again with spin–orbit coupling, so its gap with that may be too wide. The ground state's two gaps alone don't show whether spin–orbit coupling has inverted the bands.", "r²SCAN can choose the wrong magnetic order, or give one to a crystal that really has none."], "caution": "Some of these results are doubtful; see the notes after them.", "values": {"neel_temperature_K": null}, "structure": {"cell": {"a": 4.028, "b": 17.028, "c": 12.413}, "sites": [["Sr", "4a", 0, 0.1062, 0], ["Sr", "4a", 0, 0.1138, 0.3548], ["Cu", "4a", 0, 0.4332, 0.2596], ["U", "4a", 0, 0.1997, 0.6658], ["S", "4a", 0, 0.0511, 0.6651], ["S", "4a", 0, 0.2938, 0.0216], ["S", "4a", 0, 0.3013, 0.31], ["S", "4a", 0, 0.352, 0.6749], ["S", "4a", 0, 0.5006, 0.417]], "relaxed_in": "r²SCAN", "starting_structure": "a calculated one from the Alexandria database"}, "ground_state": {"method": "r²SCAN", "program": "dft", "energy_above_hull_meV_per_atom": 0, "magnetic_order": "antiferromagnetic"}, "notes_on_the_results": {"notes": ["Because of the f moments of U, none of the figures below is given as a value.", "They are fitted to E = −Σ J e·e over pairs of unit vectors, so a positive J favours parallel spins. There are 3 couplings, out to 8.7 Å, which take in those of longer bonds. The fit has no separate term for one bond within that reach, at 8.06 Å, so its coupling is either missing or taken in by others. The model lacks a coupling between spins two steps apart along a row of neighbours, at 8.1 Å, which no order in a merely doubled cell can show. The fit misses the energies by 0.12 meV per spin, where those energies span 5.5 meV per spin. So large a misfit could hide weak couplings that matter, so the results are rough. The spins are U 1.0 μB, by the orders' net moments. Spin–orbit coupling is left out, and the functional describes the f moments of U badly, so what follows may be far from the truth.", "The chief couplings in meV, each with the first atom's number of such neighbours and how their spins lie: U–U −2.45 (2 at 4.03 Å, opposed), −0.20 (4 at 6.75 Å, half opposed), −0.08 (4 at 8.75 Å, half opposed).", "All of one atom's couplings add up to: U +4.91 meV. In such a sum each counts as positive where it favours this order. In the model, parallel spins lie 5.5 meV per spin above this order, with the structure held.", "This order isn't quite stable in the model, but cooling it in UppASD finds nothing that is lower by a thousandth of its energy.", "In a classical Monte Carlo (UppASD) it orders at 1.6 K, against 19 K in mean field. In two directions or three the order has next to no stiffness against a slow twist, since its couplings are weak there, or cancel. The Monte Carlo's figure then rests on what little holds the order together, and on the shape of the sample that was simulated, so it isn't given as a value. Whether and where the real crystal orders would also depend on quantum fluctuations and on the anisotropy, which is left out. The Curie–Weiss temperature is −23 K for these classical spins.", "Since this order isn't stable in the model, it has no magnons."]}, "run_times": {"this_property": ["r²SCAN single point, 10 runs (spin-polarised): from 20 s (18 atoms, 81 k-points) to 3.4 min (36 atoms, 24 k-points) on 16 vCPUs, summing to 11 min.", "UppASD, classical Heisenberg Monte Carlo temperature scan with the model's ground state (4 spins and 20 couplings per cell, supercells of some thousands of spins): 22 s on 16 vCPUs (AMD EPYC).", "Together these used 3.1 vCPU-hours."]}}